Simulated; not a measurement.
{"formula": "Ni3Al", "space_group": "Pm-3m", "property": "surface energy and work function", "of": {"face": "(1 1 0)", "terminations": ["2 Ni, with NiAl at 1.25 Å beneath it as cut", "NiAl, with 2 Ni at 1.25 Å beneath it as cut"]}, "method": {"name": "r²SCAN on a slab", "program": "dft", "known_error": "In our r²SCAN tests on four faces of Fe and Ni, work functions were 0.25 to 1.0 eV too low, and Fe's mean surface energy matched measurement; other magnets' are untested."}, "notes": ["The slab was started in the crystal's magnetic order, and no other was tried at the face.", "The surface stress is rough: in our test on one face of a metal, it went from 0.8 to 1.9 N/m with the mesh and the thickness.", "The moments are sizes, for each element's outermost atoms, however deep those lie. Each is within a sphere whose radius is about 0.4 of its atom's shortest bond, so a change in that bond at the face changes the value by that alone.", "The cut breaks 34.1 Ni–Al (2.49 Å) and 34.1 Ni–Ni (2.49 Å) bonds per nm², for the two new faces together.", "The slab's two sides differ, so its energy and stress are their means, and any pair of numbers is in the order of the terminations.", "The slab is bare and stoichiometric. A learned potential (PET-OMat) chose its cut and starting positions, from which r²SCAN relaxed it, with its middle held. A reconstruction may have been missed, and no other thickness was tried.", "The remaining notes are on the crystal's structure and ground state.", "r²SCAN can give a metal moments that are too large, or that the real one lacks, and can choose the wrong order."], "values": {"mean_surface_energy_J_per_m2": 2.51, "work_function_eV": [4.32, 4.27], "mean_tensile_surface_stress_averaged_over_directions_N_per_m": 1.6, "outer_atoms_move_out_from_slab_middle_A": [{"Ni": -0.11}, {"Al": -0.09, "Ni": -0.09}], "moment_within_spheres_of_topmost_atoms_μB": [{"Ni": 0.56}, {"Ni": 0.57}], "their_moment_within_spheres_in_the_crystal_μB": [{"Ni": 0.36}, {"Ni": 0.36}]}, "structure": {"cell": {"a": 3.526}, "sites": [["Ni", "3c", 0, 0.5, 0.5], ["Al", "1a", 0, 0, 0]], "relaxed_in": "r²SCAN", "starting_structure": "a calculated one from the Materials Project", "slab": {"atoms": 20, "thickness_A": 12.5, "surface_cell": {"a": 3.53, "b": 4.99, "gamma": 90.0}}}, "ground_state": {"method": "r²SCAN", "program": "dft", "energy_above_hull_meV_per_atom": 0, "magnetic_order": "ferromagnetic"}, "notes_on_the_results": {"notes": ["Another cut of this face gives 2.46 J/m²."]}, "run_times": {"this_property": ["The learned potential PET-OMat, first guess at the structure, which DFT may not use (4 atoms): 9 s on 4 vCPUs (Intel Xeon).", "The learned potential PET-OMat, screening and relaxations of candidate slabs, 3 runs (at most 96 atoms): from 26 s (1 face) to 82 s (8 faces) on 16 vCPUs, summing to 2.2 min.", "r²SCAN relaxation in a fixed cell, 4 runs (spin-polarised, cell with vacuum, 4 steps): from 38 s (12 atoms, 121 k-points) to 5.9 min (40 atoms, 48 k-points) on 16 vCPUs, summing to 12 min.", "r²SCAN single point, 5 runs (spin-polarised): from 33 s (24 atoms, 121 k-points, cell with vacuum) to 3.5 min (40 atoms, 88 k-points, cell with vacuum) on 16 vCPUs (AMD EPYC), summing to 7.8 min.", "r²SCAN single point, 3 runs (4 atoms, spin-polarised): from 29 s (4,864 k-points) to 87 s (4,576 k-points) on 4 vCPUs (AMD EPYC), summing to 3.1 min.", "Together these used 6.1 vCPU-hours.", "These runs were for 4 cuts of its faces together."]}}